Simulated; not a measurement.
{"formula": "Nb5Si3", "space_group": "P6_3/mcm", "property": "Raman spectrum", "method": {"name": "harmonic modes at Γ, from force constants by perturbation theory in r²SCAN", "program": "The DFT code, with our own scripts for the modes and their symmetries", "known_error": "In our tests on 8 metals, half of 23 measured Raman lines were met within 2.1%, but three were 13 to 15% off."}, "notes": ["Only a few kinds of bond are examined in naming a mode's motion, so it may also stretch others.", "The lines' areas aren't calculated.", "The k-points can move a metal's low modes far: in our tests a denser mesh raised one by half in one metal, and made a large imaginary one real in another.", "Wavevectors q are in the reciprocal axes of the conventional cell.", "The remaining notes are on the crystal's structure and ground state.", "A real form can lie above another if it is made at high pressure or temperature. DFT can also misrank two forms, as r²SCAN puts rutile above anatase, and hcp Co above bcc."], "caution": "Some of these results are doubtful; see the notes after them.", "values": {"lines_allowed_by_symmetry": 10, "strongest_line_cm-1": null, "strongest_line_percent_of_area": null, "strongest_line_efficiency_1e-9_per_cm_per_sr": null, "total_efficiency_1e-9_per_cm_per_sr": null, "lines": [{"frequency_cm-1": 22, "symmetry": "E1g", "kinetic_energy_and_motion": "Nb 90%"}, {"frequency_cm-1": 145, "symmetry": "E1g", "kinetic_energy_and_motion": "Nb 66%, Si 34%"}, {"frequency_cm-1": 146, "symmetry": "E2g", "kinetic_energy_and_motion": "Nb 82%, Si 18%"}, {"frequency_cm-1": 156, "symmetry": "E2g", "kinetic_energy_and_motion": "Nb 99%"}, {"frequency_cm-1": 160, "symmetry": "A1g", "kinetic_energy_and_motion": "Nb 93%"}, {"frequency_cm-1": 210, "symmetry": "E2g", "kinetic_energy_and_motion": "Nb 97%"}, {"frequency_cm-1": 303, "symmetry": "E1g", "kinetic_energy_and_motion": "Si 56%, Nb 44%; stretches Nb–Si"}, {"frequency_cm-1": 360, "symmetry": "A1g", "kinetic_energy_and_motion": "Si 93%; stretches Nb–Si"}, {"frequency_cm-1": 369, "symmetry": "E2g", "kinetic_energy_and_motion": "Si 82%, Nb 18%; stretches Nb–Si"}, {"frequency_cm-1": 420, "symmetry": "E2g", "kinetic_energy_and_motion": "Si 97%; stretches Nb–Si"}], "optical_modes_by_where_symmetry_allows_them": {"Raman": "2A1g + 3E1g + 5E2g", "infrared": "2A2u + 4E1u", "neither Raman nor infrared": "3A2g + B1g + 3B1u + 2B2g + 2B2u + 3E2u"}}, "structure": {"cell": {"a": 7.557, "c": 5.25}, "sites": [["Nb", "4d", "1/3", "2/3", 0], ["Nb", "6g", 0.2506, 0, 0.25], ["Si", "6g", 0.607, 0, 0.25]], "relaxed_in": "r²SCAN", "starting_structure": "a calculated one from the Materials Project"}, "ground_state": {"method": "r²SCAN", "program": "dft", "energy_above_hull_meV_per_atom": 107, "magnetic_order": "none"}, "notes_on_the_results": {"notes": ["In r²SCAN the crystal has no gap, so any laser would be in resonance.", "Its harmonic spectrum, by frozen waves, has a mode of 50i cm⁻¹ at q = (0, 0, 1/4), so the crystal may distort at 0 K, and all of this is for the undistorted structure.", "The remaining notes are on the crystal's structure and ground state.", "The crystal lies 107 meV per atom above another structure of this formula, a measured one (COD 1528784) in space group I4/mcm."]}, "run_times": {"this_property": ["r²SCAN DFPT Γ-point phonons with their ground state (16 atoms, 490 k-points): 16 min on 16 vCPUs (AMD EPYC)."]}}